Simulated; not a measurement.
{"formula": "Ca2GeBr6", "space_group": "P-31m", "property": "orbital make-up of the electronic states", "method": {"name": "r²SCAN+rVV10, with Löwdin's projections of the states", "program": "our DFT code", "known_error": "In our tests on 61 crystals, our DFT code and VASP agreed within 0.05 eV on a centre and 1 point on a share nine times in ten, but another choice of orbitals often changes a share by 10 to 60% of itself, and typically moves a centre by 0.1 eV, or by 0.3 for an early metal's d and 0.7 for a metal's p."}, "notes": ["Our DFT code projects the states on free atoms' orbitals, made orthogonal by Löwdin's method, and our own script averages over energy, so counts and shares are approximate.", "A shell's centre is the mean energy of the middle 80% of its filled states, over all its element's atoms, and its marks are the means around their 10% and 90% points. Its count includes its share of the bonds, so a formally empty shell has one too.", "Energies are from the valence-band top, and states are counted down to −17 eV. A shell may have gaps between its marks, so its centre is a mean and needn't be a level. Weight in a distant band can pull a mark far out, and the centre too.", "The shares of the highest filled and the lowest empty state are means over any states that are degenerate with them. Those within 0.3 eV can differ, since a flatter band nearby can outweigh that state.", "The rest of the states lies in shells that aren't named, such as most elements' outer s, or in no orbital, as between the atoms. Most metals' empty p shells aren't projected on, so their neighbours' counts and shares take in part of that weight.", "The empty d shell of Ca is projected on for the shares, and not for the counts.", "The d shell of Ca is wide enough to take in part of the neighbours' states, so its weight in the filled states can be too high.", "These states are calculated without spin–orbit coupling, which would split Br 4p.", "The remaining notes are on the crystal's structure and ground state.", "The gap of a halide in r²SCAN+rVV10 is typically 25 to 35% too narrow, by our tests."], "values": {"filled_shells": {"Ge 4s": {"electrons_per_atom": 2.0, "centre_eV": -6.03, "lower_mark_eV": -8.4, "upper_mark_eV": -0.3}, "Ge 4p": {"electrons_per_atom": 1.6, "centre_eV": null, "lower_mark_eV": null, "upper_mark_eV": -2.4}, "Br 4p": {"electrons_per_atom": 5.6, "centre_eV": -2.12, "lower_mark_eV": -3.3, "upper_mark_eV": -1.2}}, "shares_within_0.3_eV_of_the_valence_band_top_percent": {"Br 4p": 70, "Ge 4s": 24, "Ca 3d": 4, "the rest": 1}, "shares_within_0.3_eV_of_the_conduction_band_bottom_percent": {"Ge 4p": 67, "Br 4p": 19, "Ca 3d": 3, "the rest": 11}, "shares_of_the_highest_filled_state_percent": {"Br 4p": 70, "Ge 4s": 24, "Ca 3d": 4, "the rest": 1}, "shares_of_the_lowest_empty_state_percent": {"Ge 4p": 69, "Br 4p": 18, "the rest": 13}}, "structure": {"cell": {"a": 7.189, "c": 6.266}, "sites": [["Ca", "2c", "1/3", "2/3", 0], ["Ge", "1a", 0, 0, 0], ["Br", "6k", 0.3263, 0, 0.2505]], "relaxed_in": "r²SCAN+rVV10", "starting_structure": "a calculated one from the Alexandria database"}, "ground_state": {"method": "r²SCAN+rVV10", "program": "our DFT code", "energy_above_hull_meV_per_atom": 6, "magnetic_order": "none"}, "notes_on_the_results": {"notes": ["Part of Ge 4p lies far down, among the s bands, which pull its lower mark down to −13.4 eV, and can pull its centre too, which comes out at −4.13 eV, so neither is given as a value."]}, "run_times": {"this_property": ["Our DFT code, r²SCAN+rVV10 single point with density of states, 2 runs (9 atoms, 4×4×4 k-mesh, 9×9×9 k-mesh for the density of states): 14 to 20 s each on 16 vCPUs (Intel Xeon).", "Of these, the runs added for the analysis of the shells (methods run: r²SCAN+rVV10) used 5.3 vCPU-minutes.", "Of these, the runs added for the analysis of the band edges (methods run: r²SCAN+rVV10) used 3.7 vCPU-minutes.", "A calculation may also rest on runs that weren't added for it."]}}